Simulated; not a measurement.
{"series": "Fluorite oxides with 1 Mg on cation sites and 1 anion vacancy, in a cell of 32 formula units, as a (111) film at +2% strain", "what_changes": "the host", "about": "These values are gathered from the members' own records, and the series may have further members that aren't given here. A pair of members is compared in the methods that have both. The methods disagree on it if two put it in opposite orders, each by more than any stated margin, and it's otherwise too close to tell if one is within that margin. Signs are counted likewise. A percentage is null where the mean size is within the margin. Agreement between methods doesn't show that they're right.", "quantities": [{"quantity": "the monoclinic (P2₁/c) phase's energy over that of the polar phase in the film's named orientation, in meV per formula unit"}, {"quantity": "the tetragonal (P4₂/nmc) phase's energy over that of the polar phase in the film's named orientation, in meV per formula unit"}, {"quantity": "the best-oriented polar phase's energy over that of the polar phase in the film's named orientation, in meV per formula unit"}, {"quantity": "the polar phase's gap, in eV", "methods_and_checks": ["DFT, from structures that the learned potential PET-MAD proposed. Each semilocal functional has its own relaxations, and any other method is a single point on those of r²SCAN+rVV10. A film is a bulk cell, strained from its own composition's stress-free polar phase. The gap counts a defect's level. The nearest checks against measurements follow. The HSE06 gap, against a film of Hf0.5Zr0.5O2: 6% too high on 1 value (mark 10%). This met our marks."], "members": [{"member": "Hf0.5Zr0.5O2"}, {"member": "HfO2"}, {"member": "ZrO2"}], "agreement": {"margin": 0.03, "all methods": {"on_each_member's_sign": {"agree": 3, "disagree": 0}, "on_each_pair's_order": {"agree": 3, "disagree": 0}}}}, {"quantity": "the barrier to uniform reversal by the tetragonal structure, in meV per formula unit"}, {"quantity": "the barrier to uniform reversal across the cation planes, in meV per formula unit"}, {"quantity": "the barrier on the lowest free path found, in meV per formula unit"}, {"quantity": "the polarisation that reverses by the tetragonal structure, in μC/cm²", "methods_and_checks": ["DFT, from structures that the learned potential PET-MAD proposed. Each semilocal functional has its own relaxations, and any other method is a single point on those of r²SCAN+rVV10. A film is a bulk cell, strained from its own composition's stress-free polar phase. The nearest checks against measurements follow, for r²SCAN+rVV10. The polarisation by the tetragonal route, against spontaneous ones inferred from Y-doped HfO2 films: 12% off on 3 values (mark 20%). This met our marks. That polarisation, against √3 times the remanent one of (111) HfO2 films with Ce, Y or Zr: 2.1 times as large on 5 values (mark 20%); the changes are 46% off; 2 of 2 go the right way. This missed our marks. A remanent value counts only the part of a film that is polar and switches."], "members": [{"member": "Hf0.5Zr0.5O2"}, {"member": "HfO2"}, {"member": "ZrO2"}], "agreement": {"margin": 0.3, "all methods": {"on_each_member's_sign": {"agree": 3, "disagree": 0}, "on_each_pair's_order": {"agree": 3, "disagree": 0}}}}, {"quantity": "the polarisation that reverses across the cation planes, in μC/cm²", "methods_and_checks": ["DFT, from structures that the learned potential PET-MAD proposed. Each semilocal functional has its own relaxations, and any other method is a single point on those of r²SCAN+rVV10. A film is a bulk cell, strained from its own composition's stress-free polar phase. The nearest checks against measurements follow, for r²SCAN+rVV10. The polarisation by the tetragonal route, against spontaneous ones inferred from Y-doped HfO2 films: 12% off on 3 values (mark 20%). This met our marks. That polarisation, against √3 times the remanent one of (111) HfO2 films with Ce, Y or Zr: 2.1 times as large on 5 values (mark 20%); the changes are 46% off; 2 of 2 go the right way. This missed our marks. A remanent value counts only the part of a film that is polar and switches."], "members": [{"member": "Hf0.5Zr0.5O2"}, {"member": "HfO2"}, {"member": "ZrO2"}], "agreement": {"margin": 0.3, "all methods": {"on_each_member's_sign": {"agree": 3, "disagree": 0}, "on_each_pair's_order": {"agree": 0, "disagree": 0, "too_close_to_tell": 3}}}}]}